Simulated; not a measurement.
{"formula": "C20H24N2", "space_group": "P-1", "property": "band gap", "method": {"name": "HSE06, without phonons or spin–orbit coupling, but for the values that name the coupling", "program": "dft", "known_error": ""}, "notes": ["HSE06's band edges were sought on its k-mesh, at points where the ground state's bands lie at or near their edges, and where its own levels pointed to a narrower gap. So a place that symmetry doesn't fix is usually taken from those bands, and is only rough.", "Coordinates of k are in the reciprocal axes of the conventional cell."], "structure": {"cell": {"a": 7.45, "b": 7.572, "c": 7.988, "alpha": 71.12, "beta": 84.82, "gamma": 70.49}, "sites": [["C", "2i", 0.0724, 0.2505, 0.4953], ["C", "2i", 0.0763, 0.4215, 0.0621], ["C", "2i", 0.1815, 0.095, 0.2521], ["C", "2i", 0.1903, 0.0831, 0.4306], ["C", "2i", 0.2469, 0.4713, 0.0911], ["C", "2i", 0.2868, 0.9576, 0.9982], ["C", "2i", 0.2957, 0.9408, 0.1894], ["C", "2i", 0.3143, 0.9131, 0.5449], ["C", "2i", 0.4206, 0.7759, 0.3077], ["C", "2i", 0.4296, 0.7604, 0.4849], ["H", "2i", 0.0755, 0.6956, 0.5512], ["H", "2i", 0.0742, 0.2044, 0.6396], ["H", "2i", 0.1275, 0.3749, 0.4486], ["H", "2i", 0.1514, -0.0493, 0.9624], ["H", "2i", 0.2049, 0.5873, 0.1541], ["H", "2i", 0.3072, 0.5321, 0.9644], ["H", "2i", 0.3025, 0.096, 0.9108], ["H", "2i", 0.3213, 0.9036, 0.6826], ["H", "2i", 0.353, 0.3414, 0.1742], ["H", "2i", 0.4008, 0.8372, 0.9692], ["H", "2i", 0.5133, 0.6591, 0.2586], ["H", "2i", 0.4718, 0.3692, 0.4256], ["N", "2i", 0.0492, 0.2553, 0.1333]], "relaxed_in": "r²SCAN+rVV10", "starting_structure": "a measured one from the Crystallography Open Database"}, "values": {"band_gap_eV": 3.57, "gap_type": "direct", "valence_top_at": "near k = (0.38, 0.07, 0.12)", "conduction_bottom_at": "near k = (0.38, 0.07, 0.12)", "least_direct_gap_eV": 3.57, "band_gap_with_spin_orbit_eV": 3.58}, "ground_state": {"method": "r²SCAN+rVV10", "program": "dft", "energy_above_hull_meV_per_atom": 134, "band_gap_eV": 2.61, "magnetic_order": "none"}, "notes_on_the_results": {"notes": ["The valence bands are as high at Γ, to within 0.01 eV.", "The conduction bands are as low at the zone-boundary point k = (0.5, 0, 0), to within 0.01 eV.", "The gap with spin–orbit coupling is HSE06's, plus the 0.01 eV that the coupling adds to the gap in r²SCAN on this structure.", "The remaining notes are on the crystal's structure and ground state.", "Its volume ends 7% smaller than in the measured structure from which it began. The calculation leaves out thermal and zero-point expansion."]}, "run_times": {"this_property": ["HSE06 single point with band energies (46 atoms, 3×3×3 k-mesh, bands at 11 k-points): 56 s on 16 vCPUs (Intel Xeon).", "r²SCAN single point, 2 runs (46 atoms): 6 s (3×3×3 k-mesh) and 9 s (112 k-points) on 16 vCPUs (AMD EPYC).", "r²SCAN single point with band energies, 3 runs (46 atoms, 3×3×3 k-mesh): from 6 s (bands at 15 k-points) to 12 s (bands at 90 k-points) on 16 vCPUs (AMD EPYC), summing to 29 s.", "r²SCAN+SOC single point with band energies (46 atoms, 3×3×3 k-mesh, with a search for the band edges over many further k-points): 13 s on 16 vCPUs (AMD EPYC).", "Together these used 30 vCPU-minutes.", "Of these, the runs added for a study of the band edges with spin–orbit coupling (methods run: r²SCAN, r²SCAN+SOC) used 15 vCPU-minutes.", "A calculation may also rest on runs that weren't added for it."]}}